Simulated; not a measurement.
{"material": "P2₁3 CoSi(100) on P4₂/mnm RuO₂(110)", "family": "joints between two conductors", "design": {"substrate": "RuO2", "film": "CoSi", "fit": 1}, "method": "One abrupt interface between two stoichiometric slabs in vacuum, at 0 K, with the film strained to the substrate. Indices are on the axes of each space group's standard setting. Each crystal was relaxed beforehand in r²SCAN+rVV10 in VASP. The learned potential PET-MAD ranked its faces and endings, and with D3 chose the arrangement, and but for magnetic metals and some other magnets set the film's thinning and inner displacements and each slab's far face, which DFT holds as they are. r²SCAN+rVV10 in our DFT code (PAW, 480 eV, dipole correction) relaxed up to 6 Å on each side of the interface, and the same atoms of each slab alone, for up to three pairs of endings. The values are those of the pair with the highest work of separation less the cost of its two cuts, which is the potential's less what the bare slabs gain in DFT.", "check_against_measurements": {"summary": "The works were compared with published values for 30 pairs. The 6 pairs of solid elements, whose values rest on estimated surface energies, were 0.27 J/m² off (root mean square), but the 24 of a metal on a carbide, nitride or boride, mostly measured as liquid drops and then raised by 28% (the median by which the solid metals' calculated surface energies exceed their liquids' measured surface tensions), were 1.3 J/m² too high on average, and their differences hardly beat predicting none (1.15 against 1.26 J/m²). The work functions of 41 faces, nearly all of elements, were 0.31 eV off, and 0.11 eV too low on average. Works between other compounds, and the distance, are unchecked. About a fifth of the library was added after this comparison: most of its magnets, ordered alloys and semimetals, every crystal of over 24 atoms, and those with Pr, Nd or a noble gas.", "properties": {"work of separation": {"bar": "missed, with an error in a change of 1.18 J/m², against a bar of 0.45 and 1.44 for predicting no change", "least_change_taken_as_resolved": "1.45 J/m²"}, "contact potential": {"bar": "missed, with an error in a change of 0.41 eV, against a bar of 0.30 and 0.82 for predicting no change", "least_change_taken_as_resolved": "0.45 eV"}}}, "warnings": ["Nothing tests how far the two crystals would react in time, or whether this interface could be grown. Other faces, endings or oxygen contents can give very different values."], "substrate": {"formula": "RuO2", "space_group": "P4_2/mnm", "lattice_lengths_A": [4.469, 4.469, 3.11], "face": "(110)", "cells_in_the_ending": 1, "outer_planes_before_relaxing": "O, Ru₂O₂ at 1.2 Å, O at 2.5 Å", "on_the_relaxed_bare_face": "each element's outermost atom lies at a depth of 0.0 Å for O and 1.1 Å for Ru", "bare_work_function_eV": 5.48}, "film": {"formula": "CoSi", "space_group": "P2_13", "lattice_lengths_A": [4.376, 4.376, 4.376], "face": "(100)", "cells_in_the_ending": 1, "outer_planes_before_relaxing": "CoSi, CoSi at 0.9 Å, CoSi at 2.2 Å", "on_the_relaxed_bare_face": "each element's outermost atom lies at a depth of 0.0 Å for Si and 0.0 Å for Co", "note": "The lattice lengths are the unstrained crystal's, and the bare levels the strained film's.", "bare_work_function_eV": 4.6}, "fit": "2 cells of CoSi(100) on 2 of RuO₂(110), with [01-1] along [001], in 39.3 Å² and 96 atoms; the film is strained by +2.1% and +0.5% in the plane and −0.7% along its normal", "values": {"work_of_separation_J_per_m2": 2.56, "shortest_distance_across_A": 1.72, "contact_potential_eV": -0.88}, "standard_errors": {}, "definitions": {"work_of_separation_J_per_m2": "The energy to part the interface into two relaxed slabs, with the film still strained.", "shortest_distance_across_A": "The shortest distance between an atom of the substrate and one of the film.", "contact_potential_eV": "The film's work function less the substrate's, on the bare faces that join."}, "search": ["the learned potential PET-MAD, with D3's dispersion, relaxed 32 placings, and has a work of separation of 2.64 J/m² for this one", "RuO₂ ends, before relaxing and in one cell of its face, in O, Ru₂O₂ at 1.2 Å, O at 2.5 Å", "CoSi ends, before relaxing and in one cell of its face, in CoSi, CoSi at 0.9 Å, CoSi at 2.2 Å", "CoSi is chiral, and the search may have laid it in either hand"], "other_endings": [], "bonding": "shortest distance across 1.72 Å (Si–O, the film's atom first); contacts within 1.17 times their covalent radii and 0.7 Å of both atoms' shortest: Si–O 10.2 per nm² at 1.72–1.81 Å, Co–O 10.2 per nm² at 1.93–2.08 Å, Si–Ru 5.1 per nm² at 2.46–2.88 Å, Co–Ru 5.1 per nm² at 2.56–2.91 Å", "structure": {"cell_A": [[6.22, 0.0, 0.0], [0.0, 6.32, 0.0], [0.0, 0.0, 38.4]], "symbols": "O Ru Ru O O O O Ru Ru O O O O Ru Ru O O O O Ru Ru O O O O Ru Ru O O O O Ru Ru O O O O Ru Ru O O O O Ru Ru O O O Co Si Si Co Co Si Si Co Co Si Si Co Co Si Si Co Co Si Si Co Co Si Si Co Co Si Si Co Co Si Si Co Co Si Si Co Co Si Si Co Co Si Si Co Co Si Si Co", "substrate_atoms": 48, "positions_from_the_learned_potential_A": [[6.22, 0.0, 7.04], [0.0, 3.16, 8.31], [1.55, 0.0, 8.13], [1.56, 1.96, 8.17], [1.56, 4.36, 8.17], [0.0, 0.0, 9.42], [6.22, 3.16, 10.18], [0.0, 0.0, 11.36], [1.55, 3.16, 11.39], [1.56, 5.1, 11.38], [1.56, 1.22, 11.38], [0.0, 3.16, 12.61], [0.0, 0.0, 13.31], [0.01, 3.17, 14.52], [1.55, 6.32, 14.58], [1.56, 1.93, 14.55], [1.56, 4.39, 14.52], [6.21, 6.31, 15.86], [0.04, 3.22, 16.43], [6.18, 0.03, 17.88], [1.57, 3.11, 17.62], [1.52, 5.03, 18.03], [1.51, 1.22, 17.82], [6.19, 3.19, 18.95], [3.11, 0.0, 7.04], [3.11, 3.16, 8.31], [4.66, 0.0, 8.13], [4.67, 1.96, 8.17], [4.67, 4.36, 8.17], [3.11, 0.0, 9.42], [3.11, 3.16, 10.18], [3.11, 0.0, 11.36], [4.67, 3.16, 11.39], [4.67, 5.1, 11.38], [4.67, 1.22, 11.38], [3.11, 3.16, 12.61], [3.11, 0.0, 13.31], [3.11, 3.17, 14.51], [4.67, 0.0, 14.58], [4.67, 1.94, 14.56], [4.67, 4.39, 14.54], [3.11, 6.28, 15.81], [3.1, 3.2, 16.42], [3.05, 0.0, 17.8], [4.68, 3.26, 17.55], [4.63, 5.14, 17.89], [4.63, 1.3, 17.88], [3.22, 2.99, 19.0], [5.93, 2.07, 31.29], [4.93, 6.22, 31.36], [1.3, 0.52, 30.74], [3.43, 1.46, 30.5], [5.66, 0.51, 29.23], [3.45, 5.85, 29.24], [4.04, 2.11, 28.44], [4.99, 4.36, 28.36], [5.9, 2.11, 27.12], [5.0, 6.25, 27.08], [1.32, 0.52, 26.27], [3.46, 1.43, 26.22], [5.67, 0.52, 24.96], [3.45, 5.85, 24.91], [4.03, 2.12, 24.1], [5.01, 4.35, 24.04], [5.89, 2.12, 22.82], [5.0, 6.25, 22.77], [1.31, 0.52, 21.99], [3.45, 1.45, 21.89], [5.67, 0.56, 20.73], [3.41, 5.82, 20.62], [4.03, 1.56, 19.54], [5.12, 4.73, 19.72], [2.82, 5.22, 31.29], [1.82, 3.06, 31.36], [4.41, 3.68, 30.74], [0.32, 4.62, 30.5], [2.55, 3.67, 29.23], [0.34, 2.69, 29.24], [0.93, 5.27, 28.44], [1.88, 1.2, 28.36], [2.79, 5.27, 27.12], [1.89, 3.09, 27.08], [4.43, 3.68, 26.27], [0.35, 4.59, 26.22], [2.56, 3.68, 24.96], [0.34, 2.69, 24.91], [0.92, 5.26, 24.11], [1.89, 1.2, 24.07], [2.78, 5.27, 22.83], [1.91, 3.09, 22.77], [4.48, 3.67, 21.86], [0.36, 4.57, 21.88], [2.55, 3.7, 20.73], [0.36, 2.64, 20.52], [1.11, 5.26, 19.79], [1.84, 0.99, 19.83]], "relaxed_positions_A": [[6.22, 0.0, 7.04], [0.0, 3.16, 8.31], [1.55, 0.0, 8.13], [1.56, 1.96, 8.17], [1.56, 4.36, 8.17], [0.0, 0.0, 9.42], [6.22, 3.16, 10.18], [0.0, 0.0, 11.36], [1.55, 3.16, 11.39], [1.56, 5.1, 11.38], [1.56, 1.22, 11.38], [0.0, 3.16, 12.61], [0.0, 0.0, 13.31], [0.01, 3.17, 14.5], [1.55, 6.32, 14.59], [1.56, 1.93, 14.55], [1.56, 4.4, 14.51], [6.22, 6.31, 15.87], [0.03, 3.23, 16.4], [6.18, 0.03, 17.91], [1.56, 3.11, 17.59], [1.53, 5.01, 18.05], [1.52, 1.23, 17.79], [6.18, 3.2, 18.95], [3.11, 0.0, 7.04], [3.11, 3.16, 8.31], [4.66, 0.0, 8.13], [4.67, 1.96, 8.17], [4.67, 4.36, 8.17], [3.11, 0.0, 9.42], [3.11, 3.16, 10.18], [3.11, 0.0, 11.36], [4.67, 3.16, 11.39], [4.67, 5.1, 11.38], [4.67, 1.22, 11.38], [3.11, 3.16, 12.61], [3.11, 0.0, 13.31], [3.11, 3.17, 14.5], [4.67, 0.0, 14.6], [4.67, 1.93, 14.55], [4.67, 4.4, 14.53], [3.11, 6.28, 15.82], [3.09, 3.2, 16.41], [3.05, 0.0, 17.82], [4.66, 3.26, 17.51], [4.64, 5.13, 17.89], [4.62, 1.32, 17.87], [3.2, 2.99, 18.99], [5.91, 2.06, 31.33], [4.91, 6.22, 31.4], [1.27, 0.51, 30.78], [3.4, 1.46, 30.54], [5.64, 0.5, 29.27], [3.42, 5.85, 29.28], [4.01, 2.11, 28.48], [4.97, 4.36, 28.4], [5.88, 2.1, 27.15], [4.98, 6.25, 27.11], [1.29, 0.52, 26.31], [3.43, 1.42, 26.25], [5.65, 0.52, 24.99], [3.43, 5.85, 24.95], [4.01, 2.1, 24.13], [4.98, 4.34, 24.07], [5.88, 2.12, 22.83], [4.98, 6.26, 22.79], [1.3, 0.52, 22.01], [3.43, 1.46, 21.89], [5.65, 0.57, 20.72], [3.39, 5.82, 20.63], [4.03, 1.57, 19.52], [5.11, 4.73, 19.72], [2.8, 5.22, 31.33], [1.8, 3.06, 31.4], [4.38, 3.67, 30.78], [0.29, 4.62, 30.54], [2.53, 3.66, 29.27], [0.31, 2.69, 29.28], [0.9, 5.27, 28.48], [1.86, 1.2, 28.4], [2.77, 5.26, 27.15], [1.87, 3.09, 27.11], [4.4, 3.68, 26.31], [0.32, 4.58, 26.25], [2.54, 3.68, 24.99], [0.32, 2.69, 24.95], [0.9, 5.25, 24.14], [1.88, 1.18, 24.1], [2.77, 5.26, 22.84], [1.88, 3.08, 22.8], [4.44, 3.68, 21.91], [0.33, 4.58, 21.88], [2.54, 3.69, 20.72], [0.35, 2.64, 20.53], [1.11, 5.26, 19.79], [1.83, 1.02, 19.83]], "largest_force_eV_per_A": 0.026}, "run_times": ["structure search with the learned potential PET-MAD and D3 (96 atoms): 229 s on 16 vCPUs (AMD EPYC).", "r²SCAN+rVV10 relaxation of a slab in our DFT code, 3 runs (48 to 96 atoms): 70 to 1,554 s each on 16 vCPUs (Intel Xeon).", "r²SCAN+rVV10 single point of a slab in our DFT code, 3 runs (48 to 96 atoms): 49 to 189 s each on 16 vCPUs (AMD EPYC, Intel Xeon)."]}